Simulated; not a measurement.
{"formula": "RbMnOSe", "space_group": "Pmmn", "property": "Bader charges", "method": {"name": "r²SCAN, with Bader's analysis of the density", "program": "our DFT code", "known_error": "In our tests on over 100 crystals, our DFT code's and VASP's mean charges of an element differed by 0.01 e in the median, and by about 0.3 e at most, in perchlorates, where our DFT code's match a calculation with all the electrons."}, "notes": ["A Bader charge is not an oxidation state: in a salt it's usually smaller, and in an alloy it also counts how the atoms share the space.", "Our own script averages the atoms' charges, and gives any maximum of the density on a bond between two like atoms of a non-metal or metalloid to those atoms.", "Electrons between the atoms, as in an electride, count as an atom's unless the density has a maximum there.", "The remaining notes are on the crystal's structure and ground state.", "Without a U, r²SCAN can turn an insulating sulfide or selenide with moments into a metal, as r²SCAN did GaV₄S₈ in our tests, though most such metals had no gap in HSE06 either.", "r²SCAN can give a metal moments that are too large, or that the real one lacks, and can choose the wrong order."], "values": {"mean_charges_e": {"Rb": 0.78, "Mn": 1.46, "O": -1.35, "Se": -0.9}, "mean_basin_volumes_Å3": {"Rb": 27.4, "Mn": 11.2, "O": 14.7, "Se": 35.3}}, "structure": {"origin_choice": 2, "cell": {"a": 5.635, "b": 5.8, "c": 10.985}, "sites": [["Rb", "2a", 0.25, 0.25, 0.0698], ["Rb", "2b", 0.25, 0.75, 0.27], ["Mn", "4e", 0.25, 0.0007, 0.5473], ["O", "4f", 0.5019, 0.25, 0.5037], ["Se", "4e", 0.25, 0.511, 0.7897]], "relaxed_in": "r²SCAN", "starting_structure": "a calculated one from the Open Quantum Materials Database"}, "ground_state": {"method": "r²SCAN", "program": "our DFT code", "energy_above_hull_meV_per_atom": 176, "magnetic_order": "antiferromagnetic"}, "notes_on_the_results": {"notes": ["The remaining notes are on the crystal's structure and ground state.", "The crystal's relaxation began in space group P2_1/m with 16 atoms in the primitive cell, and ended within 0.03 Å of the higher symmetry of space group Pmmn."]}, "run_times": {"this_property": ["Our DFT code, r²SCAN single point with Bader charges (16 atoms, 280 k-points, spin-polarised): 4.2 min on 16 vCPUs (Intel Xeon)."]}}